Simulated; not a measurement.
{"formula": "YSc2IrO8", "space_group": "Cmmm", "property": "Bader charges", "method": {"name": "r²SCAN, with Bader's analysis of the density", "program": "our DFT code", "known_error": "In our tests on over 100 crystals, our DFT code's and VASP's mean charges of an element differed by 0.01 e in the median, and by about 0.3 e at most, in perchlorates, where our DFT code's match a calculation with all the electrons."}, "notes": ["Sites are numbered by element in the order of the structure's list, and are given only where an element's atoms differ by 0.05 e or more.", "A Bader charge is not an oxidation state: in a salt it's usually smaller, and in an alloy it also counts how the atoms share the space.", "Our own script averages the atoms' charges, and gives any maximum of the density on a bond between two like atoms of a non-metal or metalloid to those atoms.", "Electrons between the atoms, as in an electride, count as an atom's unless the density has a maximum there.", "The values leave out spin–orbit coupling.", "The remaining notes are on the crystal's structure and ground state.", "Without a U, r²SCAN can turn an insulating oxide or halide with moments into a metal.", "The magnetic orders were compared without spin–orbit coupling, which is strong on Ir, and can change which is lowest.", "r²SCAN can give a metal moments that are too large, or that the real one lacks, and can choose the wrong order."], "values": {"mean_charges_e": {"Y": 2.27, "Sc": 2.11, "Ir": 2.47, "O": -1.12}, "charges_of_unlike_sites_e": {"O1": -1.34, "O2": -1.01, "O3": -1.07}, "mean_basin_volumes_Å3": {"Y": 12.4, "Sc": 8.6, "Ir": 10.1, "O": 13.8}}, "structure": {"cell": {"a": 6.802, "b": 6.812, "c": 6.48}, "sites": [["Y", "2a", 0, 0, 0], ["Sc", "4l", 0, 0.5, 0.2427], ["Ir", "2d", 0, 0, 0.5], ["O", "4i", 0, 0.3161, 0], ["O", "4j", 0, 0.2788, 0.5], ["O", "8o", 0.1939, 0, 0.2895]], "relaxed_in": "r²SCAN", "starting_structure": "a calculated one from the Alexandria database"}, "ground_state": {"method": "r²SCAN", "program": "our DFT code", "energy_above_hull_meV_per_atom": 111, "magnetic_order": "antiferromagnetic"}, "run_times": {"this_property": ["Our DFT code, r²SCAN single point with Bader charges (24 atoms, 288 k-points, spin-polarised): 37 s on 16 vCPUs (AMD EPYC)."]}}